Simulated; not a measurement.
{"formula": "Hg0.633V0.367Se", "space_group": "F-43m", "property": "random alloy", "of": {"alloy": "Hg1-xVxSe", "x": 0.367}, "method": {"name": "r²SCAN+rVV10 on a special quasirandom cell of 60 atoms, at 0 K and without the entropy of mixing", "program": "The DFT code, and icet 4.0 for the arrangement", "known_error": "We have no test on such alloys, and in our tests on eight alloys of two metals, the mixing energy missed the measured or fitted one by 17 meV per atom on average, and by 48 in Cu–Au."}, "notes": ["The cell's spins were started in the ferromagnetic order that was found for VSe. No other start was tried, so a lower state may exist, and a real alloy's spins may be disordered. The mixing energy is taken from each end member's own lowest state, which for HgSe has no moments.", "In our tests on metals, r²SCAN made strong magnets' moments 14% too large on average, and gave moments to many that have no magnetic order, which can also shift a mixing energy.", "Without a U, r²SCAN's gap in a compound with moments on an open d shell can be several times too narrow, or missing.", "The distances are means over each shared site's 4 nearest atoms."], "caution": "Some of these results are doubtful; see the notes after them.", "values": {"mixing_energy_meV_per_atom": 14.1, "interaction_parameter_eV_per_shared_site": 0.122, "formation_energy_eV_per_atom": -0.356, "net_spin_moment_μB_per_atom": 0.53, "mean_sizes_of_spin_moments_in_atomic_spheres_μB": {"V": 2.3}, "density_g_per_cm3": 6.9, "volume_Å3_per_atom": 27.05, "volume_above_vegards_law_percent": 0.3, "mean_nearest_neighbour_distances_Å": {"Hg–Se": 2.68, "V–Se": 2.49}}, "structure": {"cell": {"a": 6.004}, "sites": [[{"Hg": 0.633, "V": 0.367}, "4a", 0, 0, 0], ["Se", "4c", 0.25, 0.25, 0.25]], "relaxed_in": "r²SCAN+rVV10", "starting_structure": "one between the relaxed HgSe and VSe, both begun in the structure of HgSe, which is a measured one from the Crystallography Open Database"}, "ground_state": {"method": "r²SCAN+rVV10", "program": "dft", "energy_above_hull_meV_per_atom": 225}, "notes_on_the_results": {"notes": ["By a learned potential, VSe would distort in this structure and gain 18 meV per atom. Its energy and volume leave that out, while the alloy's cell was free to distort, so the mixing energy may be too low, and the departure from Vegard's law may be the distortion's.", "Among measured and predicted phases the hull is of HgSe (P3_221), V3Se4 (C2/m) and Hg, and lies 211 meV per atom below the end members in this structure, from which the mixing energy is taken.", "The mixing energy takes the end members on the cell's own k-points, and would be 14.1 meV per atom with them on their usual meshes. In our tests on small cells of metals, the k-points left errors of up to 4 meV per atom in the mixing energy.", "The structure is the supercell's average, in HgSe's symmetry, and the atoms lie up to 0.43 Å from its sites. A learned potential took the relaxation's first steps, and DFT finished it.", "The formation energy is relative to solid Hg, bcc V and trigonal Se.", "The HgSe on the hull lies 24 meV per atom below its usual form, which is in space group F-43m (COD 9000047)."]}, "run_times": {"this_property": ["The learned potential PET-MAD, first guess at the structure, which DFT may not use (2 atoms): 10 s on 4 vCPUs (Intel Xeon).", "r²SCAN+rVV10 single point, 4 runs (2 atoms): from 5 s (6×6×6 k-mesh, spin-polarised) to 7 s (1,024 k-points, spin-polarised, light settings) on 4 vCPUs (AMD EPYC), summing to 22 s.", "r²SCAN+rVV10 relaxation, 2 runs (2 atoms): 11 s (12×12×12 k-mesh, 5 steps) and 12 s (15×15×15 k-mesh, 3 steps) on 4 vCPUs (AMD EPYC).", "r²SCAN+rVV10 single point with band energies, 3 runs (2 atoms, 9×9×9 k-mesh): from 5 s (bands at 2 k-points) to 9 s (bands at 413 k-points) on 4 vCPUs (AMD EPYC), summing to 21 s.", "r²SCAN+rVV10 single point with density of states (2 atoms, 13×13×13 k-mesh): 7 s on 4 vCPUs (AMD EPYC).", "r²SCAN+rVV10+SOC single point with density of states (2 atoms, 13×13×13 k-mesh): 27 s on 4 vCPUs (AMD EPYC).", "r²SCAN+rVV10+SOC single point with band energies (2 atoms, 13×13×13 k-mesh, bands at 7 k-points): 14 s on 4 vCPUs (AMD EPYC).", "The learned potential PET-OMat, first guess at the structure, which DFT may not use (2 atoms): 8 s on 4 vCPUs (AMD EPYC).", "r²SCAN+rVV10 single point, 14 runs: from 3 s (2 atoms, 11×11×11 k-mesh, spin-polarised, light settings) to 90 s (2 atoms, 1,920 k-points, spin-polarised) on 4 vCPUs, summing to 4.4 min.", "r²SCAN+rVV10 single point, 4 runs (spin-polarised): from 9 s (8 atoms, 432 k-points, light settings) to 15 min (60 atoms, 64 k-points) on 16 vCPUs, summing to 16 min.", "r²SCAN+rVV10 relaxation, 3 runs (2 atoms, spin-polarised): from 10 s (9×9×9 k-mesh, 2 steps) to 19 s (2,000 k-points, 5 steps) on 4 vCPUs (Intel Xeon), summing to 43 s.", "r²SCAN+rVV10 relaxation, 6 runs (spin-polarised): from 9 s (8 atoms, 256 k-points, 5 steps) to 12 min (60 atoms, 3×3×3 k-mesh, 2 steps) on 16 vCPUs, summing to 14 min.", "r²SCAN+rVV10 single point with band energies, 2 runs (2 atoms, 16×16×16 k-mesh, spin-polarised): 8 s (bands at 145 k-points) and 13 s (bands at 10 k-points) on 4 vCPUs.", "The learned potential PET-OMat, relaxations of the shaken end members, with the choice of their supercell (60 atoms): 1.7 min on 4 vCPUs (AMD EPYC).", "icet and the learned potential PET-OMat, search for a special quasirandom structure, and its relaxation to start DFT from (60 atoms): 44 s on 4 vCPUs (AMD EPYC).", "r²SCAN+rVV10 relaxation, unconverged (60 atoms, 3×3×3 k-mesh, spin-polarised, 6 steps): 21 min on 16 vCPUs (Intel Xeon).", "Together these used 14 vCPU-hours.", "Of these, the runs added for a random alloy's supercell (methods run: a learned potential, r²SCAN+rVV10) used 14 vCPU-hours.", "A calculation may also rest on runs that weren't added for it.", "Its runs, timed or not, include those on its pure end members."]}}